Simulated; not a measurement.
{"material": "amorphous SiO₂/largely crystalline HfO₂ with an oxide layer of 50% Ba and 50% Ca", "family": "dipole layers between amorphous silica and largely crystalline hafnia", "design": {"dopant": "Ca", "codopant": "Ba", "share": 50}, "added_cations_1e14_per_cm2": {"Ba": 3.63, "Ca": 3.63}, "method": "Learned potentials made this structure. NEP89 quenched the two films, and PET-MAD relaxed them, and then, with every mass set to 25 u, melted the middle of the stack at 5000 K, held it at 3200 K for 4.5 ps, cooled it to 1400 K in 9 ps and then to 100 K, and relaxed it. r²SCAN at 500 eV (PAW, Γ point, dipole correction) then relaxed it for up to 12 steps, towards 0.12 eV/Å. Atoms tagged 0 stayed where the potentials put them, and those tagged 2 moved as one body. The undoped stacks' and crystalline oxides' values were calculated beforehand in the DFT code, with the same PAW files. A threshold shift is the vacuum step of a blank, which is the same stack with a layer of HfO₂, less this stack's.", "check_against_measurements": "This method missed its check: for six elements, differences between mean shifts were 0.32 V off, where 0.25 was allowed and predicting no change gives 0.44. That supports a large change's direction, and not its size. The other quantities are unchecked. No measured shift was compared for Ba. No measured shift was compared for Ca.", "limits": "There is no silicon channel, gate metal or fixed charge, and the layer was put at the interface by hand. The potentials have no explicit long-range electrostatics. PET-MAD's energies favour large dipoles more than r²SCAN's do, so it probably exaggerates differences between layers. The slab's free faces can set its gap. The melt's height is fixed by an assumed volume for each oxide, which the added thickness mostly repeats.", "note": "This is one small glass. Its step scatters from glass to glass by 0.6 to 1.2 V, depending on the layer, so only the mean of many is a prediction. A state's shares are as the DFT code divides it among the atoms, and another division would give other shares.", "zero_of_the_shifts": "The blank only adds HfO₂ to HfO₂, which should shift nothing, yet its vacuum step lies 0.26 ± 0.05 V from that of the stack with no layer, for an unknown cause. So the zero of these shifts is unsure by about that much, and those from the blank were mostly more negative than the measured ones.", "threshold_shift_of_all_cells_V": {"mean": -1.093, "standard_error": 0.077, "cells": 128, "mean_from_the_stack_with_no_layer": -0.828}, "r2SCAN": {"vacuum_step_hafnia_less_silica_eV": -1.092, "slab_gap_eV": 4.163, "highest_filled_state_shares": {"Si": 0.01, "O": 0.93, "Hf": 0.02, "Ca": 0.01, "Ba": 0.03}, "lowest_empty_state_shares": {"Si": 0.0, "O": 0.39, "Hf": 0.61, "Ca": 0.0, "Ba": 0.0}, "threshold_shift_V": -0.381, "largest_force_left_eV_per_angstrom": 0.04, "dopants": {"Ba": {"effective_coordination_number": 5.67, "oxygen_bond_angstrom": 2.754, "share_of_its_oxygens_on_Si": 0.47, "share_of_its_oxygens_on_Hf": 0.58}, "Ca": {"effective_coordination_number": 4.78, "oxygen_bond_angstrom": 2.364, "share_of_its_oxygens_on_Si": 0.47, "share_of_its_oxygens_on_Hf": 0.53}}, "Si_O_Si_bridges": 42, "oxygens_on_one_Si": 11, "O_O_bonds": 0}, "structure_from_the_learned_potentials": {"cell_angstrom": [10.5, 10.5, 29.0], "elements": "Si Si O O O O O Si O O Si O O O Si O O O Si O O Si Si O O O O Si O O O O Si O Si O Si O Si O O O O O Si O Si Si Si O O Si Si O O O O O O Si O O O O O Si O Si Si O Si O O O O Hf O Hf Hf Hf O O O O O O Hf Hf Hf O O O Hf Hf Hf O O O O O Hf O O O O Hf Hf O O Hf O Hf O O O Hf Hf O O O Hf Hf O O Hf O Hf Hf O Hf O Hf O O O O O O O O O O O O Ca Ba Ca O Ba O O O O Ca O Ba Ba Ca O O", "tags": "0001110101000000110010010001101100011110110111111000000001011011000101102221221221121121121221121121222211112222121212121211112221221111111122221111111111111111", "positions_angstrom": [[7.484, 8.54, 6.15], [7.099, 0.85, 6.138], [1.597, 6.34, 5.807], [3.486, 4.724, 14.163], [5.82, 5.443, 13.08], [0.128, 2.959, 14.087], [4.735, 9.194, 8.816], [1.26, 9.233, 14.243], [6.748, 2.186, 5.272], [0.309, 2.233, 11.391], [2.865, 2.581, 6.275], [6.34, 3.605, 7.382], [8.898, 7.745, 6.196], [1.711, 3.65, 5.838], [1.023, 4.974, 6.449], [5.766, 0.5, 7.038], [3.586, 5.44, 11.643], [8.446, 5.765, 11.888], [5.43, 6.338, 5.913], [4.28, 2.982, 5.634], [1.507, 6.875, 12.802], [6.027, 9.98, 8.288], [9.657, 0.68, 7.968], [8.828, 0.745, 10.986], [5.428, 6.012, 7.528], [2.886, 7.628, 7.764], [1.308, 4.886, 8.051], [2.005, 5.793, 11.775], [2.709, 8.975, 10.271], [9.919, 5.189, 6.257], [6.782, 0.073, 9.58], [8.074, 8.614, 10.969], [6.574, 5.019, 8.165], [10.076, 2.051, 8.763], [5.82, 3.424, 5.841], [3.069, 2.465, 10.427], [8.207, 9.984, 10.169], [1.188, 4.445, 12.188], [3.328, 9.401, 11.778], [6.456, 7.503, 5.484], [4.738, 4.312, 9.254], [8.434, 3.216, 10.812], [7.07, 8.876, 7.698], [4.488, 8.387, 12.22], [8.399, 4.832, 10.587], [6.973, 5.139, 9.807], [0.966, 2.934, 12.687], [4.419, 4.667, 12.869], [3.589, 1.985, 11.925], [3.097, 2.569, 7.874], [2.08, 8.963, 5.678], [1.762, 10.338, 6.508], [2.645, 7.499, 6.16], [8.332, 1.097, 7.158], [2.472, 10.2, 7.952], [7.482, 9.965, 5.338], [10.321, 6.966, 8.208], [9.762, 4.981, 9.72], [4.007, 6.961, 5.47], [0.498, 5.794, 9.114], [0.816, 0.155, 14.993], [2.395, 1.121, 5.754], [9.324, 9.931, 8.944], [1.44, 6.297, 10.301], [0.201, 0.15, 6.838], [9.241, 6.435, 7.086], [7.943, 5.784, 7.778], [9.55, 2.086, 10.417], [3.154, 8.936, 8.686], [2.343, 2.13, 12.949], [3.674, 3.231, 9.186], [5.884, 4.93, 5.186], [5.629, 4.249, 21.798], [5.632, 7.75, 21.791], [8.157, 0.756, 21.992], [0.553, 7.867, 19.624], [8.154, 7.754, 21.989], [4.373, 0.749, 23.375], [5.535, 0.494, 19.573], [9.622, 4.252, 23.387], [2.903, 7.746, 21.982], [2.296, 2.746, 16.33], [4.545, 6.258, 19.552], [0.382, 0.762, 21.794], [9.104, 3.976, 18.752], [1.628, 6.004, 20.221], [4.374, 4.247, 23.381], [7.974, 2.411, 18.126], [2.472, 2.551, 18.349], [5.663, 2.501, 23.755], [8.888, 5.885, 16.221], [0.378, 4.25, 21.804], [9.623, 7.753, 23.376], [8.177, 5.776, 18.01], [0.23, 4.518, 19.716], [3.223, 2.495, 23.81], [1.604, 9.567, 20.196], [8.971, 1.401, 19.427], [0.414, 9.504, 23.738], [4.16, 10.444, 15.971], [1.791, 9.5, 22.271], [0.38, 7.748, 21.794], [2.907, 0.753, 21.985], [3.224, 9.497, 23.796], [9.738, 6.345, 19.235], [0.184, 0.523, 19.6], [5.647, 4.39, 19.637], [6.719, 4.25, 17.891], [8.473, 6.008, 23.809], [9.626, 0.754, 23.379], [5.633, 0.76, 21.796], [1.787, 2.5, 22.284], [3.681, 6.041, 16.615], [5.662, 9.501, 23.743], [3.775, 1.192, 18.932], [7.039, 6.002, 22.28], [0.554, 1.857, 15.827], [8.154, 4.253, 22.001], [2.175, 8.441, 15.31], [3.224, 6.002, 23.807], [5.955, 7.807, 19.555], [7.041, 9.504, 22.279], [1.272, 2.571, 20.045], [6.565, 0.864, 17.839], [5.901, 0.68, 15.912], [6.478, 2.504, 19.994], [4.371, 7.747, 23.37], [1.786, 5.997, 22.283], [8.475, 9.503, 23.807], [2.957, 5.934, 18.39], [0.413, 6.004, 23.755], [7.039, 2.504, 22.286], [6.845, 9.686, 15.158], [6.865, 9.522, 20.216], [4.691, 9.198, 18.894], [1.085, 0.998, 17.83], [6.989, 5.891, 20.128], [7.072, 7.47, 17.942], [9.919, 9.302, 18.837], [9.162, 2.091, 16.514], [8.475, 2.502, 23.814], [5.662, 6.001, 23.747], [0.415, 2.499, 23.758], [2.903, 4.249, 21.998], [9.93, 7.658, 12.045], [7.898, 4.089, 14.232], [4.37, 3.91, 16.011], [6.091, 2.566, 15.332], [8.883, 8.876, 16.291], [1.826, 7.605, 18.124], [10.316, 8.497, 14.055], [3.981, 3.933, 18.546], [2.055, 9.555, 12.821], [2.818, 9.67, 17.544], [3.99, 0.439, 11.75], [4.694, 7.962, 14.864], [1.295, 5.963, 15.218], [6.206, 7.014, 11.402], [4.7, 3.079, 12.386], [1.437, 4.482, 18.136]]}, "structure_after_r2SCAN": {"cell_angstrom": [10.5, 10.5, 29.0], "elements": "Si Si O O O O O Si O O Si O O O Si O O O Si O O Si Si O O O O Si O O O O Si O Si O Si O Si O O O O O Si O Si Si Si O O Si Si O O O O O O Si O O O O O Si O Si Si O Si O O O O Hf O Hf Hf Hf O O O O O O Hf Hf Hf O O O Hf Hf Hf O O O O O Hf O O O O Hf Hf O O Hf O Hf O O O Hf Hf O O O Hf Hf O O Hf O Hf Hf O Hf O Hf O O O O O O O O O O O O Ca Ba Ca O Ba O O O O Ca O Ba Ba Ca O O", "tags": "0001110101000000110010010001101100011110110111111000000001011011000101102221221221121121121221121121222211112222121212121211112221221111111122221111111111111111", "positions_angstrom": [[7.484, 8.54, 6.15], [7.099, 0.85, 6.138], [1.597, 6.34, 5.807], [3.504, 4.721, 13.992], [5.866, 5.454, 12.978], [0.191, 3.032, 13.943], [4.735, 9.194, 8.816], [1.279, 9.221, 14.126], [6.748, 2.186, 5.272], [0.376, 2.146, 11.341], [2.865, 2.581, 6.275], [6.34, 3.605, 7.382], [8.898, 7.745, 6.196], [1.711, 3.65, 5.838], [1.023, 4.974, 6.449], [5.766, 0.5, 7.038], [3.657, 5.444, 11.498], [8.509, 5.793, 11.839], [5.43, 6.338, 5.913], [4.28, 2.982, 5.634], [1.588, 6.83, 12.753], [6.027, 9.98, 8.288], [9.657, 0.68, 7.968], [8.829, 0.742, 10.978], [5.428, 6.012, 7.528], [2.886, 7.628, 7.764], [1.308, 4.886, 8.051], [2.081, 5.788, 11.689], [2.701, 8.972, 10.25], [9.919, 5.189, 6.257], [6.789, 0.076, 9.571], [8.092, 8.606, 10.937], [6.574, 5.019, 8.165], [10.076, 2.051, 8.763], [5.82, 3.424, 5.841], [3.124, 2.421, 10.387], [8.214, 9.985, 10.157], [1.284, 4.4, 11.969], [3.382, 9.392, 11.72], [6.456, 7.503, 5.484], [4.778, 4.3, 9.217], [8.504, 3.22, 10.868], [7.07, 8.876, 7.698], [4.536, 8.362, 12.12], [8.438, 4.823, 10.572], [7.008, 5.105, 9.8], [1.054, 2.933, 12.571], [4.478, 4.669, 12.734], [3.666, 1.963, 11.878], [3.097, 2.569, 7.874], [2.08, 8.963, 5.678], [1.762, 10.338, 6.508], [2.645, 7.499, 6.16], [8.332, 1.097, 7.158], [2.472, 10.2, 7.952], [7.482, 9.965, 5.338], [10.321, 6.966, 8.208], [9.784, 4.954, 9.683], [4.007, 6.961, 5.47], [0.506, 5.799, 9.102], [0.793, 0.157, 14.806], [2.395, 1.121, 5.754], [9.329, 9.926, 8.934], [1.441, 6.357, 10.264], [0.201, 0.15, 6.838], [9.241, 6.435, 7.086], [7.943, 5.784, 7.778], [9.579, 2.069, 10.415], [3.154, 8.936, 8.686], [2.417, 2.125, 12.894], [3.718, 3.218, 9.167], [5.884, 4.93, 5.186], [5.62, 4.275, 21.516], [5.622, 7.775, 21.51], [8.147, 0.781, 21.711], [0.549, 7.888, 19.35], [8.144, 7.78, 21.708], [4.363, 0.775, 23.094], [5.555, 0.511, 19.292], [9.613, 4.277, 23.106], [2.893, 7.772, 21.701], [2.338, 2.754, 16.106], [4.557, 6.276, 19.329], [0.373, 0.788, 21.512], [9.072, 3.999, 18.501], [1.613, 6.017, 19.953], [4.365, 4.273, 23.099], [7.958, 2.436, 17.84], [2.487, 2.562, 18.111], [5.653, 2.527, 23.474], [8.898, 5.883, 15.963], [0.369, 4.275, 21.523], [9.613, 7.778, 23.095], [8.165, 5.796, 17.743], [0.216, 4.533, 19.434], [3.214, 2.521, 23.528], [1.599, 9.59, 19.913], [8.959, 1.418, 19.131], [0.405, 9.53, 23.457], [4.167, 10.43, 15.723], [1.782, 9.526, 21.99], [0.371, 7.774, 21.512], [2.897, 0.778, 21.703], [3.214, 9.523, 23.515], [9.744, 6.368, 18.93], [0.16, 0.544, 19.342], [5.664, 4.416, 19.373], [6.695, 4.276, 17.596], [8.464, 6.033, 23.527], [9.617, 0.779, 23.097], [5.624, 0.785, 21.514], [1.777, 2.525, 22.002], [3.717, 6.045, 16.424], [5.653, 9.526, 23.461], [3.794, 1.205, 18.658], [7.029, 6.028, 21.999], [0.584, 1.864, 15.631], [8.145, 4.278, 21.72], [2.167, 8.447, 15.215], [3.215, 6.028, 23.525], [5.956, 7.83, 19.275], [7.032, 9.53, 21.998], [1.267, 2.594, 19.784], [6.578, 0.865, 17.556], [5.902, 0.664, 15.634], [6.486, 2.525, 19.712], [4.362, 7.772, 23.089], [1.777, 6.022, 22.002], [8.466, 9.528, 23.526], [2.967, 5.942, 18.182], [0.404, 6.03, 23.473], [7.029, 2.529, 22.004], [6.854, 9.673, 14.889], [6.871, 9.536, 19.934], [4.702, 9.212, 18.611], [1.078, 1.031, 17.586], [7.008, 5.918, 19.842], [7.045, 7.477, 17.638], [9.916, 9.324, 18.567], [9.177, 2.144, 16.256], [8.465, 2.528, 23.533], [5.653, 6.026, 23.466], [0.405, 2.525, 23.476], [2.894, 4.274, 21.717], [10.02, 7.638, 11.908], [7.961, 4.031, 14.066], [4.433, 3.928, 15.829], [6.118, 2.568, 15.129], [8.876, 8.888, 16.04], [1.839, 7.606, 17.88], [10.348, 8.479, 13.893], [3.972, 3.954, 18.349], [2.105, 9.542, 12.737], [2.81, 9.683, 17.311], [4.067, 0.417, 11.707], [4.705, 7.912, 14.734], [1.269, 5.936, 15.128], [6.29, 7.044, 11.356], [4.778, 3.077, 12.278], [1.43, 4.496, 17.868]]}, "run_times": ["melt and quench of 2 cells with the learned potential PET-MAD, 64 runs (160 atoms): 1,966 to 6,242 s each on 4 vCPUs (AMD EPYC, Intel Xeon).", "r²SCAN relaxation, 128 runs (160 atoms): 118 to 1,112 s each on 16 vCPUs (AMD EPYC, Intel Xeon).", "HSE06 single point, 4 runs (160 atoms): 519 to 1,405 s each on 16 vCPUs (AMD EPYC, Intel Xeon)."]}